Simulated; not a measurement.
{"formula": "Co3O4", "space_group": "Fd-3m", "property": "relaxed structure and ground state", "method": {"name": "r²SCAN", "program": "dft", "in_general": "The crystal is relaxed with density functional theory in a plane-wave PAW code, using r²SCAN, a meta-GGA functional, with spin. DFT starts from a learned potential's guess (PET-MAD or PET-OMat) where that lies near the starting structure, and from the starting structure too where the guess goes far. A few collinear magnetic orders are tried wherever a moment survives, and the relaxation keeps the starting symmetry unless such an order lowers it. All this is at 0 K, for perfectly ordered crystals, without zero-point energy, spin–orbit coupling, a Hubbard U or long-range dispersion forces."}, "structure": {"origin_choice": 2, "cell": {"a": 8.045}, "sites": [["Co", "8a", 0.125, 0.125, 0.125], ["Co", "16d", 0.5, 0.5, 0.5], ["O", "32e", 0.2633, 0.2633, 0.2633]], "relaxed_in": "r²SCAN", "starting_structure": "a measured one from the Crystallography Open Database", "before_relaxation": {"space_group": "Fd-3m", "origin_choice": 2, "cell": {"a": 8.082}, "sites": [["Co", "8a", 0.125, 0.125, 0.125], ["Co", "16d", 0.5, 0.5, 0.5], ["O", "32e", 0.2627, 0.2627, 0.2627]]}}, "values": {"volume_Å3_per_atom": 9.3, "density_g_per_cm3": 6.14, "formation_energy_eV_per_atom": -1.365, "cohesive_energy_eV_per_atom": 5.01, "band_gap_eV": 1.28, "least_direct_gap_eV": 1.32, "magnetic_order": "antiferromagnetic", "net_spin_moment_μB_per_formula_unit": 0.0, "largest_atomic_spin_moment_μB": 2.34}, "measured": ["Measured at 301 K: a = 8.082 Å (Physics and Chemistry of Minerals 17, 168, 1990; COD 9005887). The relaxed volume is 1.4% smaller. In the measured cell, the relaxed fractional coordinates put every atom within 0.01 Å of its measured place."], "notes_on_the_results": {"notes": ["Relaxed Co₃O₄: space group Fd-3m, 14 atoms in the primitive cell, 9.30 Å³ per atom, 6.14 g/cm³", "Neighbours: Co1 has 4 O at 1.93 Å [CoO₄ tetrahedron]. Co2 has 6 O at 1.91 Å [CoO₆ octahedron, angles 83 to 97°]. O has 4 Co (3 at 1.91 and 1 at 1.93 Å). The shortest Co–Co distance is 2.84 Å.", "Formation energy: −1.365 eV per atom, from ferromagnetic fcc Co (space group Fm-3m, lower in r²SCAN than its usual form) and O₂ molecules.", "Magnetism: antiferromagnetic, with no net moment. Spins are opposed in 3/4 of the Co1–Co1 pairs at 3.48 Å. The spins form (111) layers 1.2 to 3.5 Å apart, two up and two down. The moments within atomic spheres, whose radii are about 0.4 of each atom's shortest bond and so grow with it, are Co1 ±2.34, O ±0.06 μB.", "This is the lowest state found from 11 collinear starts. On the structure relaxed from parallel spins, rougher runs with fewer k-points give the states these energies in meV per magnetic atom, by the share of Co1–Co1 pairs that are opposed: this order (3/4 at 3.48 Å), −21; all at 3.48 Å, −16.7; half at 3.48 Å, −16.2; 1/4 at 3.48 Å, −0.7; parallel, 0. With the full k-points, and relaxed only where that promised a gain, this state lies 22 meV per magnetic atom below parallel spins. Relaxing this order promised next to no gain, so its structure is the one to which the parallel start relaxed. The list leaves out the state without moments, which lies at +2044. The atoms that count as magnetic here are 1/3 of the Co.", "Band gap (r²SCAN): 1.28 eV, indirect. The least direct gap is 1.32 eV. That is in the zone of the magnetic cell, which is twice as large as the crystal's primitive cell and folds its bands."]}, "run_times": {"this_calculation": ["r²SCAN single point, 14 runs: from 3 s (14 atoms, 4×4×4 k-mesh, light settings) to 69 s (14 atoms, 5×5×5 k-mesh, spin-polarised, light settings) on 4 vCPUs, summing to 5.6 min.", "r²SCAN single point (28 atoms, 256 k-points, spin-polarised): 74 s on 16 vCPUs (Intel Xeon).", "r²SCAN relaxation (14 atoms, 4×4×4 k-mesh, spin-polarised, 4 steps): 30 s on 4 vCPUs (Intel Xeon).", "r²SCAN single point with band energies, 3 runs (28 atoms, 256 k-points, spin-polarised): from 67 s (bands at 43 k-points) to 95 s (bands at 47 k-points) on 16 vCPUs, summing to 4.0 min.", "Together these used 1.8 vCPU-hours."]}}